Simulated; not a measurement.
{"formula": "MnAu2Zn8", "space_group": "Immm", "property": "magnetic moments under pressure", "method": {"name": "r²SCAN, from cells of slightly less and more volume with the shape and atoms relaxed, at 0 K", "program": "dft", "known_error": "In our tests of r²SCAN on three strongly magnetic metals, the net moment's fall with pressure was within 12% of the measured one in two of them, but three times too small in YFe₂, and in 29 crystals whose d ln m/d ln V was 1 or more, another meta-GGA found no magnetic order in half, and typically differed by a factor of two in the rest."}, "notes": ["The values leave out spin–orbit coupling.", "The remaining notes are on the crystal's structure and ground state.", "r²SCAN can give a metal moments that are too large, or that the real one lacks, and can choose the wrong order."], "structure": {"cell": {"a": 4.267, "b": 7.128, "c": 10.911}, "sites": [["Mn", "2a", 0, 0, 0], ["Au", "4i", 0, 0, 0.2898], ["Zn", "4h", 0, 0.2052, 0.5], ["Zn", "4j", 0.5, 0, 0.1472], ["Zn", "8l", 0, 0.301, 0.137]], "relaxed_in": "r²SCAN", "starting_structure": "a calculated one from the Alexandria database"}, "values": {"log_moment_slope_with_log_volume": 0.7, "hydrostatic_bulk_modulus_GPa": 96.5}, "ground_state": {"method": "r²SCAN", "program": "dft", "energy_above_hull_meV_per_atom": 27, "magnetic_order": "ferromagnetic"}, "notes_on_the_results": {"notes": ["With 2% less and more volume (steps of 0.02 in ln V), and the shape and atoms relaxed, in the same magnetic order, the pressure changes by +2.01 and −1.85 GPa, which is a bulk modulus of 96.5 GPa. Each 1% of volume changes a by 0.13%, b by 0.62% and c by 0.25%.", "The integral of the spin density's size, which is 0.40 μB per atom, changes by −1.42% when squeezed and by +1.36% when stretched, so d ln m/d ln V is 0.70. The net moment changes by −0.074 and +0.049 μB per formula unit."]}, "run_times": {"this_property": ["r²SCAN relaxation in a fixed cell, 8 runs (11 atoms, 540 k-points, spin-polarised): from 26 s (3 steps) to 75 s (4 steps) on 16 vCPUs, summing to 5.8 min."]}}